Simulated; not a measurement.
{"formula": "Al5O8", "space_group": "P6_3mc", "property": "surface energy and work function", "of": {"face": "(1 0 -1 3)", "terminations": ["AlO2 (out of AlO6), with AlO3 at 1.06 Å beneath it as cut", "2 O, with Al at 0.46 Å, 4 O (out of AlO6) at 0.93 Å and AlO2 at 1.28 Å beneath it as cut"]}, "method": {"name": "r²SCAN on a slab", "program": "dft", "known_error": "In our r²SCAN tests on four faces of Fe and Ni, work functions were 0.25 to 1.0 eV too low, and Fe's mean surface energy matched measurement; other magnets' are untested."}, "notes": ["The slab was started in the crystal's magnetic order, and no other was tried at the face.", "The surface stress is rough: in our test on one face of a metal, it went from 0.8 to 1.9 N/m with the mesh and the thickness.", "The cut isn't flat, but goes round some atoms.", "The cut breaks 17.0 Al–O (1.81 to 1.97 Å) bonds per nm², for the two new faces together.", "The slab's two sides differ, so its energy and stress are their means, and any pair of numbers is in the order of the terminations.", "The slab is bare and stoichiometric. A learned potential (PET-OMat) chose its cut and starting positions, from which r²SCAN relaxed it, with its middle held. A reconstruction may have been missed, and no other thickness was tried.", "The remaining notes are on the crystal's structure and ground state.", "r²SCAN can give a metal moments that are too large, or that the real one lacks, and can choose the wrong order."], "caution": "Some of these results are doubtful; see the notes after them.", "structure": {"cell": {"a": 5.541, "c": 8.939}, "sites": [["Al", "2b", "1/3", "2/3", 0], ["Al", "2b", "1/3", "2/3", 0.4127], ["Al", "6c", 0.1617, 0.8383, 0.688], ["O", "2a", 0, 0, 0.087], ["O", "2b", "1/3", "2/3", 0.7978], ["O", "6c", 0.1714, 0.8286, 0.2995], ["O", "6c", 0.4876, 0.5124, 0.5585]], "relaxed_in": "r²SCAN", "starting_structure": "a calculated one from the Alexandria database", "slab": {"atoms": 130, "thickness_A": 12.7, "surface_cell": {"a": 5.54, "b": 17.17, "gamma": 80.7}}}, "values": {"mean_surface_energy_J_per_m2": 1.24, "work_function_eV": [7.33, 7.23], "mean_tensile_surface_stress_averaged_over_directions_N_per_m": 0.4, "outer_atoms_move_out_from_slab_middle_A": [{"O": 0.0, "Al": -0.35}, {"O": -0.07}]}, "ground_state": {"method": "r²SCAN", "program": "dft", "energy_above_hull_meV_per_atom": 111, "magnetic_order": "ferromagnetic", "kind_of_order_is_decided_in_this_method": false}, "notes_on_the_results": {"notes": ["Relaxing moves Al atoms by up to 1.0 Å, so the values are of a face that has rearranged, and may no longer end as it was cut.", "The remaining notes are on the crystal's structure and ground state.", "The magnetic order is undecided, since the lowest states are too close to rank with confidence.", "The ground state's Fermi level lies about 0.3 eV below a gap of about 5.9 eV, with 2 holes between them for every 26 atoms. The crystal's carriers and moments are those of holes in its anions' p bands. A functional without exact exchange spreads such holes too far, and so can a hybrid on the same symmetric structure. A real crystal would probably trap them, on single anions or in bonds between two, and not be a magnetic metal."]}, "run_times": {"this_property": ["The learned potential PET-OMat, first guess at the structure, which DFT may not use (26 atoms): 9 s on 4 vCPUs (AMD EPYC).", "The learned potential PET-OMat, screening and relaxations of candidate slabs, 4 runs: from 53 s (at most 96 atoms, 1 face) to 9.1 min (at most 200 atoms, 10 faces) on 16 vCPUs (AMD EPYC), summing to 15 min.", "r²SCAN relaxation in a fixed cell, 3 runs (spin-polarised, cell with vacuum): from 66 s (52 atoms, 49 k-points, 6 steps) to 8.9 min (130 atoms, 21 k-points, 8 steps) on 16 vCPUs (AMD EPYC), summing to 13 min.", "r²SCAN single point, 6 runs (spin-polarised): from 24 s (26 atoms, 800 k-points) to 10 min (130 atoms, 40 k-points, cell with vacuum) on 16 vCPUs (AMD EPYC), summing to 18 min.", "Together these used 12 vCPU-hours.", "These runs were for 3 cuts of its faces together."]}}